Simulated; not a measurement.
{"formula": "PdSn2", "space_group": "I4_1/acd", "property": "relaxed structure and ground state", "method": {"name": "OFR2", "program": "VASP 6.6.1", "in_general": "The crystal is relaxed with density functional theory in VASP, a plane-wave PAW code, using OFR2, a meta-GGA functional that takes the density's Laplacian in place of the orbitals' kinetic energy, with spin. DFT starts from a learned potential's guess (PET-MAD or PET-OMat) where that lies near the starting structure, and from the starting structure too where the guess goes far. A few collinear magnetic orders are tried wherever a moment survives, and the relaxation keeps the starting symmetry unless such an order lowers it. All this is at 0 K, for perfectly ordered crystals, without zero-point energy, spin–orbit coupling, a Hubbard U or long-range dispersion forces. VASP gives the energies, forces and stresses, and our own optimiser moves the atoms and the cell, with the stress corrected for the finite cutoff. In our tests 14 of 17 magnets with up to four atoms gave a result, for 4 to 38 core-hours each, and most larger ones hadn't after three hours on 16 CPUs. Its stress missed its energy's slope by enough to move the volumes of elemental H, Mn and Fe by 4 to 5%, and its forces on Zr were noisy by up to 0.08 eV/Å. Two elements that it doesn't take here converged in it to energies that seem too low by over 0.1 eV per atom, and a compound could do the same.", "caveats": ["In our tests this functional took one or more elements, which it isn't run on, to energies that seem too low by over 0.1 eV per atom. A compound could do the same."]}, "structure": {"origin_choice": 2, "cell": {"a": 6.492, "c": 24.441}, "sites": [["Pd", "16d", 0, 0.25, 0.3169], ["Sn", "16e", 0.2497, 0, 0.25], ["Sn", "16f", 0.1584, 0.4084, 0.125]], "relaxed_in": "OFR2", "starting_structure": "a measured one from the Crystallography Open Database", "before_relaxation": {"space_group": "I4_1/acd", "origin_choice": 2, "cell": {"a": 6.491, "c": 24.353}, "sites": [["Pd", "16d", 0, 0.25, 0.3167], ["Sn", "16e", 0.2474, 0, 0.25], ["Sn", "16f", 0.1578, 0.4078, 0.125]]}}, "values": {"volume_Å3_per_atom": 21.46, "density_g_per_cm3": 8.87, "formation_energy_eV_per_atom": -0.37, "band_gap_eV": 0.0, "magnetic_order": "none"}, "measured": ["Measured at an unlisted temperature: a = 6.491 Å and c = 24.353 Å (Solid State Sciences 6, 147, 2004; COD 1536200). The relaxed volume is 0.4% larger. In the measured cell, the relaxed fractional coordinates put every atom within 0.02 Å of its measured place."], "notes_on_the_results": {"notes": ["Relaxed PdSn₂: space group I4_1/acd, 24 atoms in the primitive cell, 21.46 Å³ per atom, 8.87 g/cm³", "Neighbours: Pd has 8 Sn (4 at 2.82 and 4 at 2.83 Å) and 1 Pd at 2.84 Å. Sn1 has 4 Pd at 2.82 Å and 6 Sn (2 at 3.17 and 4 at 3.25 Å). Sn2 has 4 Pd at 2.83 Å and 3 Sn (1 at 2.91 and 2 at 3.17 Å).", "Formation energy: −0.370 eV per atom, from fcc Pd (space group Fm-3m, ferromagnetic in OFR2, unlike the real metal) and grey Sn (space group Fd-3m).", "Magnetism: no moments. No lower state came from starting with parallel spins.", "Band gap (OFR2): none, so it is a metal. The density of states at the Fermi level, averaged over about 0.1 eV, is 0.38 per eV per atom."]}, "run_times": {"this_calculation": ["The learned potential PET-MAD, first guess at the structure, which DFT may not use (24 atoms): 11 s on 4 vCPUs (AMD EPYC).", "VASP, OFR2 single point (24 atoms, 9 k-points, spin-polarised, light settings): 21 min on 4 vCPUs (AMD EPYC).", "VASP, OFR2 single point, 3 runs (24 atoms): from 11 min (75 k-points, spin-polarised, light settings) to 17 min (100 k-points) on 16 vCPUs, summing to 40 min.", "The learned potential PET-OMat, finite-difference Hessian to precondition DFT's relaxation (24 atoms): 8 s on 4 vCPUs (Intel Xeon).", "VASP, OFR2 relaxation (24 atoms, 75 k-points, 4 steps): 42 min on 16 vCPUs (AMD EPYC).", "VASP, OFR2 single point with band energies (24 atoms, 100 k-points, bands at 49 k-points): 30 min on 16 vCPUs (AMD EPYC).", "Together these used 31 vCPU-hours."]}}